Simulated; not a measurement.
{"formula": "SrFeTeO6", "space_group": "C2", "property": "band gap and magnetic moments under pressure", "method": {"name": "r²SCAN+U (U = 2.5 eV on Fe), from cells of slightly less and more volume with the shape and atoms relaxed, at 0 K", "program": "dft", "known_error": "In our tests of r²SCAN on nine mostly stiff crystals without moments, the gap's dE/d ln V was on average 1.0 eV from the measured one and its dE/dP 7 meV per GPa, though a soft crystal's error per GPa can be many times that, and those tests say nothing of a magnet's slopes."}, "notes": ["The slopes leave out spin–orbit coupling, which can change them.", "The remaining notes are on the crystal's structure and ground state.", "In our tests on oxides, the gap in r²SCAN with a U missed measured ones by 0.5 eV on average, and was about as often too wide as too narrow.", "r²SCAN+U can choose the wrong magnetic order, or give one to a crystal that really has none."], "caution": "Some of these results are doubtful; see the notes after them.", "structure": {"cell": {"a": 5.253, "b": 8.723, "c": 5.397, "beta": 91.58}, "sites": [["Sr", "2a", 0, 0, 0], ["Fe", "2b", 0, 0.6714, 0.5], ["Te", "2b", 0, 0.3326, 0.5], ["O", "4c", 0.1162, 0.507, 0.6988], ["O", "4c", 0.1811, 0.1975, 0.714], ["O", "4c", 0.1918, 0.8162, 0.6903]], "relaxed_in": "r²SCAN+U (U = 2.5 eV on Fe)", "starting_structure": "a calculated one from the Open Quantum Materials Database"}, "values": {"gap_slope_with_pressure_meV_per_GPa": 6.8, "gap_slope_with_log_volume_eV": -0.62, "least_direct_gap_slope_with_log_volume_eV": -0.53, "log_moment_slope_with_log_volume": 0.16, "hydrostatic_bulk_modulus_GPa": 91.9}, "ground_state": {"method": "r²SCAN+U", "program": "dft", "energy_above_hull_meV_per_atom": 17, "band_gap_eV": 0.49, "band_gap_with_spin_orbit_eV": 0.49, "magnetic_order": "ferromagnetic", "kind_of_order_is_decided_in_this_method": false}, "notes_on_the_results": {"notes": ["With 2% less and more volume (steps of 0.02 in ln V), and the shape and atoms relaxed, in the same magnetic order, the pressure changes by +1.93 and −1.75 GPa, which is a bulk modulus of 91.9 GPa. Each 1% of volume changes a by 0.18%, b by 0.20% and c by 0.62%, and the angles too.", "The r²SCAN+U gap changes by +12 meV when squeezed and by −13 meV when stretched, so dE/d ln V is −0.62 eV and dE/dP is 6.8 meV per GPa.", "The least direct gap changes by +10 meV when squeezed and by −11 meV when stretched, so its dE/d ln V is −0.53 eV and its dE/dP is 5.8 meV per GPa.", "The integral of the spin density's size, which is 0.49 μB per atom, changes by −0.32% when squeezed and by +0.33% when stretched, so d ln m/d ln V is 0.16. The net moment doesn't change.", "A slope of under 1 eV in the volume is within the method's error, so even its sign is unsure.", "The remaining notes are on the crystal's structure and ground state.", "The magnetic order is undecided, since the lowest states are too close to rank with confidence.", "The gap depends on the order: in r²SCAN+U and on the same k-points, another state, with opposed spins and no net moment, has a gap that is 0.08 eV wider."]}, "run_times": {"this_property": ["r²SCAN+U relaxation in a fixed cell, 7 runs (9 atoms, 300 k-points, spin-polarised): from 18 s (1 step) to 48 s (7 steps) on 16 vCPUs (AMD EPYC), summing to 3.8 min.", "r²SCAN+U single point with band energies, 3 runs (9 atoms, 300 k-points, bands at 69 k-points, spin-polarised): 16 to 18 s each on 16 vCPUs (AMD EPYC), summing to 51 s.", "Together these used 75 vCPU-minutes."]}}